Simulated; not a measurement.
{"formula": "C17H15N5O2", "space_group": "P1", "property": "orbital make-up of the electronic states", "method": {"name": "r²SCAN+rVV10, with Löwdin's projections of the states", "program": "our DFT code", "known_error": "In our tests on 61 crystals, our DFT code and VASP agreed within 0.05 eV on a centre and 1 point on a share nine times in ten, but another choice of orbitals often changes a share by 10 to 60% of itself, and typically moves a centre by 0.1 eV, or by 0.3 for an early metal's d and 0.7 for a metal's p."}, "notes": ["Our DFT code projects the states on free atoms' orbitals, made orthogonal by Löwdin's method, and our own script averages over energy, so counts and shares are approximate.", "A shell's centre is the mean energy of the middle 80% of its filled states, over all its element's atoms, and its marks are the means around their 10% and 90% points. Its count includes its share of the bonds, so a formally empty shell has one too.", "Energies are from the valence-band top, and states are counted down to −12 eV. A shell may have gaps between its marks, so its centre is a mean and needn't be a level. Weight in a distant band can pull a mark far out, and the centre too.", "The shares of the highest filled and the lowest empty state are means over any states that are degenerate with them. Those within 0.3 eV can differ, since a flatter band nearby can outweigh that state.", "The rest of the states lies in shells that aren't named, such as most elements' outer s, or in no orbital, as between the atoms."], "caution": "Some of these results are doubtful; see the notes after them.", "values": {"filled_shells": {"C 2p": {"electrons_per_atom": 2.7, "centre_eV": -5.56, "lower_mark_eV": -10.2, "upper_mark_eV": -1.6}, "H 1s": {"electrons_per_atom": 0.6, "centre_eV": -6.56, "lower_mark_eV": -10.4, "upper_mark_eV": -3.6}, "O 2p": {"electrons_per_atom": 4.3, "centre_eV": -4.71, "lower_mark_eV": -8.8, "upper_mark_eV": -0.3}, "N 2p": {"electrons_per_atom": 3.6, "centre_eV": -5.08, "lower_mark_eV": -10.1, "upper_mark_eV": -1.0}}, "shares_within_0.3_eV_of_the_valence_band_top_percent": {"O 2p": 48, "N 2p": 30, "C 2p": 11, "H 1s": 1, "the rest": 10}, "shares_within_0.3_eV_of_the_conduction_band_bottom_percent": {"N 2p": 43, "C 2p": 31, "O 2p": 24, "the rest": 2}, "shares_of_the_highest_filled_state_percent": {"O 2p": 52, "N 2p": 30, "C 2p": 6, "H 1s": 2, "the rest": 11}, "shares_of_the_lowest_empty_state_percent": {"N 2p": 41, "C 2p": 29, "O 2p": 26, "the rest": 3}}, "structure": {"cell": {"a": 4.699, "b": 5.71, "c": 13.412, "alpha": 79.76, "beta": 87.48, "gamma": 90.14}, "sites": [["C", "1a", 0, 0, 0], ["C", "1a", 0.0062, 0.6913, 0.525], ["C", "1a", 0.1989, 0.5376, 0.3489], ["C", "1a", 0.2107, 0.8233, 0.4604], ["C", "1a", 0.228, 0.8769, 0.0563], ["C", "1a", 0.2917, 0.9637, 0.1465], ["C", "1a", 0.3065, 0.7491, 0.3715], ["C", "1a", 0.3373, 0.1264, 0.6933], ["C", "1a", 0.3817, 0.2713, 0.7643], ["C", "1a", 0.4885, 0.9153, 0.6989], ["C", "1a", 0.5253, 0.8952, 0.3021], ["C", "1a", 0.5743, 0.2105, 0.8403], ["C", "1a", 0.6816, 0.8522, 0.7738], ["C", "1a", 0.7269, -0.0008, 0.845], ["C", "1a", 0.8925, 0.4842, 0.5009], ["C", "1a", 0.9441, 0.2385, 0.1177], ["C", "1a", 0.9908, 0.4074, 0.4128], ["H", "1a", 0.0484, 0.7738, 0.9062], ["H", "1a", 0.1833, 0.1754, 0.6356], ["H", "1a", 0.2764, 0.4747, 0.281], ["H", "1a", 0.295, 0.9871, 0.4786], ["H", "1a", 0.2619, 0.4341, 0.7625], ["H", "1a", 0.4541, 0.7976, 0.6454], ["H", "1a", 0.5028, 0.084, 0.3048], ["H", "1a", 0.5996, 0.3222, 0.8964], ["H", "1a", 0.6496, 0.5099, 0.1091], ["H", "1a", 0.7415, 0.8403, 0.3213], ["H", "1a", 0.7291, 0.3837, 0.5505], ["H", "1a", 0.7961, 0.6859, 0.7793], ["H", "1a", 0.8682, 0.4667, 0.2138], ["H", "1a", 0.9071, 0.2446, 0.3936], ["H", "1a", 0.9334, 0.7526, 0.5937], ["O", "1a", 0.3129, 0.5972, 0.9601], ["O", "1a", 0.5038, 0.8562, 0.1995], ["N", "1a", 0.1519, 0.135, 0.1786], ["N", "1a", 0.3715, 0.6848, 0.0371], ["N", "1a", 0.8036, 0.4137, 0.1507], ["N", "1a", 0.8656, 0.1802, 0.0306], ["N", "1a", 0.928, 0.9193, 0.9163]], "relaxed_in": "r²SCAN+rVV10", "starting_structure": "a measured one from the Crystallography Open Database"}, "ground_state": {"method": "r²SCAN+rVV10", "program": "our DFT code", "energy_above_hull_meV_per_atom": 250, "magnetic_order": "none"}, "notes_on_the_results": {"notes": ["What a shell has below the lowest energy that is counted, as in the 2s bands of N, O and F, is left out, so its count can be short. That limit may run through a band here, so the marks and centres of C 2p, H 1s and N 2p may depend on it.", "The remaining notes are on the crystal's structure and ground state.", "In our tests on crystals of molecules, so narrow a gap in r²SCAN+rVV10 was typically 25 to 40% narrower than HSE06's, which may itself be too narrow."]}, "run_times": {"this_property": ["Our DFT code, r²SCAN+rVV10 single point with density of states (39 atoms, 90 k-points, 600-point k-mesh for the density of states): 2.4 min on 16 vCPUs (AMD EPYC)."]}}